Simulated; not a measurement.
{"molecule": "WMe", "what": "How methyltungsten ionises, takes up an electron and breaks into ions, in the gas", "formula": "CH3W", "ligands": {"Me": "methyl"}, "about": "Each species is calculated as one molecule in vacuum, in its lowest form found. Molecules are chosen to fill series, and some have never been made.", "series": ["The ions of MMe, in the gas", "The ions of WX, in the gas", "The ions of WOₙMe, in the gas", "The ions of WMeₙ, in the gas", "Ions by the loss of Me from MMe, in the gas", "Ions by the loss of X from WX, in the gas", "Ions by the loss of Me from WOₙMe, in the gas", "Ions by the loss of Me from WMeₙ, in the gas"], "method": {"program": "PySCF 2.15.1, with density fitting. Our own code converges most of its orbitals, by direct minimisation, moves the atoms, and does some of its sums in a faster order.", "structures": "Relaxed in ωB97X-D3(BJ) and def2-TZVP (def2-SVP on C and H past 12 atoms), with core potentials beyond Kr, and with diffuse s and p functions for an anion. Differences of its forces gave the harmonic vibrations. Hirshfeld's charges and spins rest on spherical, spin-restricted Hartree–Fock atoms in their ground configurations, with fractional fillings.", "search": "A neutral's shapes, conformers and spins were searched with the learned potential OrbMol-v2, and then with DFT. Each ion was relaxed in its likely spins, first in def2-SVP, from the neutral's structure, from forms that the potential proposed and, with up to 8 atoms, from stretched and bent ones. It's the lowest form that any start reached, even if its bonds changed. Other isomers weren't searched for, and may lie lower.", "energies": "Differences of single points on those structures, with all electrons and scalar relativity (X2C), in x2c-TZVPPall with diffuse s, p and d functions (on H, x2c-TZVPall with a diffuse s). Each electronic state is the lowest found in ωB97X-D3(BJ), and the other methods start from it. Open shells are unrestricted, and so is a singlet where that was found to lower it. The main method is ωB97M-V, whose VV10 term is added after convergence, and B2GP-PLYP is a double hybrid. Each species has the spin that is lowest in ωB97M-V, unless all three other functionals put another lower. PBE0, and r²SCAN more so, tend to spread a hole or an extra electron too widely, which makes such ions too stable. An anion counts only if it holds its electron, in ωB97M-V and at its own structure, since the energy of one that doesn't depends on the basis.", "CCSD(T)": "On BHandHLYP's determinant of the same state, in x2c-QZVPPall with diffuse s to f functions (on H, x2c-TZVPPall with diffuse s and p). The empty orbitals are cut to the natural ones with fillings over about 10⁻⁴, and MP2 adds the rest. The valence is correlated, with the outer core of groups 1 to 12 and the filled d shell of groups 13 and 14. It isn't extrapolated to a complete basis.", "shared_terms": "Every method's value includes the same spin–orbit shift, from two-component X2C with Boettger's screening, in a split-valence basis, with 30% exact and 70% non-collinear Slater exchange, whose spin part is scaled where a transition metal's spin would otherwise change. In tests that scaling itself lowered a state by up to 0.14 eV (2% of an ionisation energy), and which states had it isn't recorded. The shift can also miss much of a degenerate level's lowering, which matters most in small radicals of heavy metals. Adiabatic values and thresholds are for 0 K, with the same unscaled zero-point energies. Vertical ones have none. An affinity is positive where the anion lies below the neutral.", "neutrals_whose_search_was_refined_in_PBE0-D3(BJ)_in_dft": ["CH3"]}, "checks_against_measurements": ["On 24 measured vertical ionisation energies of transition metals' compounds (d⁰ and d¹⁰ halides and oxides, metallocenes and two carbonyls), ωB97M-V is off by a mean of 0.22 eV (2.3%), which passes the limit of 5% that was set beforehand, as do its trends. It had no case like this one, so this counts as unchecked.", "On 23 measured adiabatic ionisation energies of transition metals' compounds (small oxides, carbonyls, Cp compounds and three monofluorides), ωB97M-V is off by a mean of 0.22 eV (2.9%), which passes the limit of 5% that was set beforehand, as do its trends. It had no case like this one, so this counts as unchecked.", "On 36 measured adiabatic electron affinities of transition metals' compounds (mostly oxides and carbonyls, with only two halides), ωB97M-V is off by a mean of 0.20 eV (9.8%), which passes the limit of 12% that was set beforehand, as do its trends. It had no case like this one, so this counts as unchecked.", "On 14 measured vertical detachment energies (two thirds of them of metal halides' closed-shell anions), ωB97M-V is off by a mean of 0.13 eV (2.7%), but that is too few to judge. It gave no value for 1 more. Its mean signed error is -2.0%, and its largest is 0.22 eV. Its differences between related molecules are 17% off, and 5 of the 5 that are clearly not zero have the right sign. The other methods' mean errors are PBE0-D3(BJ) 11.1% on 14, r²SCAN-D4 15.0% on 14, B2GP-PLYP-D3(BJ) 5.4% on 14, CCSD(T) 1.2% on 14.", "On 16 measured thresholds of dissociative ionisation (of halomethanes, three hydrides and three carbonyls), ωB97M-V is off by a mean of 0.25 eV (2.1%), which passes the limit of 3% that was set beforehand, as do its trends. It had no case like this one, so this counts as unchecked.", "Vertical affinities and the other thresholds have no check of their own."], "check_of_the_search": "120 of these molecules, of up to 25 atoms, were drawn at random and calculated again from other starts, with twice the search. Of 63 main-group ones, 59 kept their ionisation energies and adiabatic affinity within 0.05 eV (about 0.5% of an ionisation energy), and in 1 a value changed by over 0.2 eV or only one search found the ion. Of 57 with a transition metal, 54 kept their ionisation energies and adiabatic affinity within 0.05 eV (about 0.5% of an ionisation energy), and in none a value changed by over 0.2 eV or only one search found the ion.", "check_in_a_second_code": "Psi4 1.11 repeated ωB97M-V's single points for 56 small molecules drawn at random, from its own first guess and with no search for the electronic state. Of 99 adiabatic ionisation energies and affinities, 88 agree within 0.02 eV (about 0.2% of an ionisation energy, or 1% of an affinity), and 9 differ by over 0.1 eV. In 8 of those Psi4's total energies are the higher, as they would be if it stopped in a higher state. The median difference is 0.3 meV. ", "doubts": ["Some of these results are doubtful; see the notes after them."], "ionisation": {"vertical_ionisation_energy": {"eV": {"ωB97M-V": 7.4, "PBE0-D3(BJ)": 7.53, "r²SCAN-D4": 7.56, "B2GP-PLYP-D3(BJ)": 7.36, "CCSD(T)": 7.45}, "agreement": "They agree on its sign, and span 0.20 eV (3% of ωB97M-V's).", "of_which_eV": {"spin–orbit": -0.14}}, "adiabatic_ionisation_energy": {"eV": {"ωB97M-V": 7.29, "PBE0-D3(BJ)": 7.39, "r²SCAN-D4": 7.4, "B2GP-PLYP-D3(BJ)": 7.25, "CCSD(T)": 7.34}, "agreement": "They agree on its sign, and span 0.15 eV (2% of ωB97M-V's).", "of_which_eV": {"zero-point": -0.04, "spin–orbit": -0.07}}, "the_ion's_relaxation_from_the_neutral's_structure_in_ωB97M-V_eV": -0.14, "the_orbital_that_is_emptied_in_ωB97M-V": {"percent_on": {"W 5d": 93}, "rms_radius_Å": 1.4, "without_that_electron_it_is_a": "quintet"}}, "attachment": {"vertical_electron_affinity": {"eV": {"ωB97M-V": 0.89, "PBE0-D3(BJ)": 0.61, "r²SCAN-D4": 0.6, "B2GP-PLYP-D3(BJ)": 0.75, "CCSD(T)": 0.92}, "agreement": "They agree on its sign, and span 0.32 eV (36% of ωB97M-V's).", "of_which_eV": {"spin–orbit": 0.03}}, "adiabatic_electron_affinity": {"eV": {"ωB97M-V": 0.91, "PBE0-D3(BJ)": 0.62, "r²SCAN-D4": 0.61, "B2GP-PLYP-D3(BJ)": 0.78, "CCSD(T)": 0.95}, "agreement": "They agree on its sign, and span 0.34 eV (37% of ωB97M-V's).", "of_which_eV": {"zero-point": 0.03, "spin–orbit": 0.03}}, "anion's_vertical_detachment_energy": {"eV": {"ωB97M-V": 0.9, "PBE0-D3(BJ)": 0.62, "r²SCAN-D4": 0.61, "B2GP-PLYP-D3(BJ)": 0.77, "CCSD(T)": 0.93}, "agreement": "They agree on its sign, and span 0.32 eV (36% of ωB97M-V's).", "of_which_eV": {"spin–orbit": 0.03}}, "the_ion's_relaxation_from_the_neutral's_structure_in_ωB97M-V_eV": 0.0, "the_extra_electron's_orbital_in_the_relaxed_anion_in_ωB97M-V": {"percent_on": {"W 6s": 71, "W 5d": 8, "beyond the free atoms' filled and partly filled shells": 17}, "rms_radius_Å": 2.6, "without_that_electron_it_is_a": "sextet"}}, "breaking": {"a_threshold_is": "The least energy that an electron has to bring, for two parts at rest in their lowest forms. An ion can appear later than that, since no barrier or rate of breaking is calculated, and attachment happens only at the molecule's resonances, which aren't calculated either. A negative threshold means that the step gives out energy. To break a bond into neutrals or an ion pair, an electron usually has to excite the molecule first, which can take several eV more than the energy given. Only the breaks that are listed were calculated, and another, such as one within a ligand or the loss of H2 or HX, may need less.", "breaks": [{"parts": [{"species": "W", "name": "tungsten atom", "spins": {"W": "septet", "W⁺": "sextet", "W⁻": "sextet"}, "in_ωB97M-V_eV": {"adiabatic ionisation energy": 7.57, "adiabatic electron affinity": 1.06}}, {"species": "CH3", "name": "methyl radical", "spins": {"CH3": "doublet", "CH3⁺": "singlet", "CH3⁻": "singlet"}, "in_ωB97M-V_eV": {"adiabatic ionisation energy": 9.74, "adiabatic electron affinity": 0.05}}], "thresholds": [{"bond dissociation energy at 0 K": "WMe → W + CH3", "eV": {"ωB97M-V": 2.71, "PBE0-D3(BJ)": 2.65, "r²SCAN-D4": 2.54, "B2GP-PLYP-D3(BJ)": 2.75, "CCSD(T)": 2.59}, "agreement": "They agree on its sign, and span 0.21 eV (8% of ωB97M-V's).", "of_which_eV": {"zero-point": -0.11, "spin–orbit": 0.07}}, {"dissociative ionisation": "e⁻ + WMe → W⁺ + CH3 + 2 e⁻", "eV": {"ωB97M-V": 10.28, "PBE0-D3(BJ)": 10.46, "r²SCAN-D4": 10.46, "B2GP-PLYP-D3(BJ)": 10.27, "CCSD(T)": 10.23}, "agreement": "They agree on its sign, and span 0.23 eV (2% of ωB97M-V's).", "of_which_eV": {"zero-point": -0.11, "spin–orbit": -0.23}, "dissociation_energy_of_WMe⁺_into_these_in_ωB97M-V_eV": 2.99}, {"dissociative ionisation": "e⁻ + WMe → W + CH3⁺ + 2 e⁻", "eV": {"ωB97M-V": 12.44, "PBE0-D3(BJ)": 12.64, "r²SCAN-D4": 12.7, "B2GP-PLYP-D3(BJ)": 12.52, "CCSD(T)": 12.4}, "agreement": "They agree on its sign, and span 0.30 eV (2% of ωB97M-V's).", "of_which_eV": {"zero-point": -0.07, "spin–orbit": 0.07}, "dissociation_energy_of_WMe⁺_into_these_in_ωB97M-V_eV": 5.15}, {"dissociative attachment": "e⁻ + WMe → W⁻ + CH3", "eV": {"ωB97M-V": 1.65, "PBE0-D3(BJ)": 1.89, "r²SCAN-D4": 1.85, "B2GP-PLYP-D3(BJ)": 1.74, "CCSD(T)": 1.49}, "agreement": "They agree on its sign, and span 0.40 eV (24% of ωB97M-V's).", "of_which_eV": {"zero-point": -0.11, "spin–orbit": 0.05}, "dissociation_energy_of_WMe⁻_into_these_in_ωB97M-V_eV": 2.56}, {"dissociative attachment": "e⁻ + WMe → W + CH3⁻", "eV": {"ωB97M-V": 2.65, "PBE0-D3(BJ)": 2.72, "r²SCAN-D4": 2.67, "B2GP-PLYP-D3(BJ)": 2.8, "CCSD(T)": 2.54}, "agreement": "They agree on its sign, and span 0.26 eV (10% of ωB97M-V's).", "of_which_eV": {"zero-point": -0.15, "spin–orbit": 0.07}, "dissociation_energy_of_WMe⁻_into_these_in_ωB97M-V_eV": 3.57}, {"ion pair": "e⁻ + WMe → W⁺ + CH3⁻ + e⁻", "eV": {"ωB97M-V": 10.23, "PBE0-D3(BJ)": 10.53, "r²SCAN-D4": 10.59, "B2GP-PLYP-D3(BJ)": 10.32, "CCSD(T)": 10.18}, "agreement": "They agree on its sign, and span 0.41 eV (4% of ωB97M-V's).", "of_which_eV": {"zero-point": -0.15, "spin–orbit": -0.23}}]}], "notes": ["In ωB97M-V the lowest dissociative ionisation here is e⁻ + WMe → W⁺ + CH3 + 2 e⁻, at 10.28 eV. It's the lowest in the other methods too.", "In ωB97M-V the lowest dissociative attachment here is e⁻ + WMe → W⁻ + CH3, at 1.65 eV. It's the lowest in the other methods too."]}, "structures": [{"species": "WMe", "spin": "sextet", "⟨S²⟩_in_ωB97M-V": 8.76, "spins_relaxed": ["doublet", "quartet", "sextet"], "electronic_energies_of_other_low_spins_over_this_one_eV": {"quartet": {"ωB97M-V": 0.41, "PBE0-D3(BJ)": 0.72, "r²SCAN-D4": 0.63, "B2GP-PLYP-D3(BJ)": 0.5}}, "starts_relaxed": {"by the learned potential": 42, "by DFT": 15}, "in_ωB97X-D3(BJ)": {"parts": [{"part": "W", "count": 1, "Hirshfeld_charge_e": 0.18, "Hirshfeld_spin": 4.86}, {"part": "Me", "count": 1, "distances_Å": {"W–C": 2.123}, "Hirshfeld_charge_e": -0.19, "Hirshfeld_spin": 0.14}], "zero_point_energy_eV": 0.928, "harmonic_wavenumbers_cm⁻¹": "534 579 579 1227 1442 1442 3004 3081 3081", "atoms_Å": "W 0.000 0.000 0.000; C 0.704 -0.512 1.937; H 0.767 -1.601 2.063; H 1.705 -0.098 2.119; H 0.037 -0.125 2.719"}}, {"species": "WMe⁺", "spin": "quintet", "⟨S²⟩_in_ωB97M-V": 6.01, "spins_relaxed": ["singlet", "triplet", "quintet", "septet"], "starts_relaxed": {"by the learned potential": 40, "by DFT": 10}, "in_ωB97X-D3(BJ)": {"parts": [{"part": "W", "count": 1, "Hirshfeld_charge_e": 0.88, "Hirshfeld_spin": 3.9}, {"part": "Me", "count": 1, "distances_Å": {"W–C": 2.001}, "Hirshfeld_charge_e": 0.12, "Hirshfeld_spin": 0.1}], "zero_point_energy_eV": 0.893, "harmonic_wavenumbers_cm⁻¹": "162 602 683 1222 1285 1406 2759 3100 3180", "atoms_Å": "W 0.000 0.000 0.000; C 1.731 0.095 -1.000; H 2.047 0.880 -0.246; H 2.426 -0.742 -0.911; H 1.735 0.566 -1.985"}}, {"species": "WMe⁻", "spin": "quintet", "⟨S²⟩_in_ωB97M-V": 6.12, "spins_relaxed": ["singlet", "triplet", "quintet", "septet"], "starts_relaxed": {"by the learned potential": 34, "by DFT": 8}, "in_ωB97X-D3(BJ)": {"parts": [{"part": "W", "count": 1, "Hirshfeld_charge_e": -0.61, "Hirshfeld_spin": 3.91}, {"part": "Me", "count": 1, "distances_Å": {"W–C": 2.154}, "Hirshfeld_charge_e": -0.39, "Hirshfeld_spin": 0.09}], "zero_point_energy_eV": 0.898, "harmonic_wavenumbers_cm⁻¹": "479 505 505 1168 1433 1433 2943 3012 3012", "atoms_Å": "W 0.000 0.000 0.000; C -1.265 -1.318 1.140; H -2.120 -0.776 1.581; H -0.712 -1.792 1.969; H -1.676 -2.126 0.511"}}], "notes_on_the_results": {"doubts": ["The quintet of W lies too close to its septet to be sure of its spin."]}, "run_times": ["search over shapes, conformers and spins, with the learned potential OrbMol-v2 (5 atoms): 18 s on 4 vCPUs (AMD EPYC).", "ωB97X-D3(BJ) relaxations of a neutral species, with its vibrations, and its single points in four functionals and with spin–orbit coupling, and its ions at that structure, its Hartree–Fock orbitals and its dipole in small fields, in PySCF, 3 runs (1 to 5 atoms): 35 to 548 s each on 4 vCPUs (AMD EPYC).", "CCSD(T) in a quadruple-zeta basis, in PySCF, 3 runs (5 atoms): 80 to 278 s each on 8 vCPUs (AMD EPYC).", "search over the ions' shapes, conformers and spins, with the learned potential OrbMol-v2, 2 runs (4 to 5 atoms): 24 to 31 s each on 4 vCPUs (AMD EPYC).", "ωB97X-D3(BJ) relaxations of a cation, with its vibrations, and its single points in four functionals and with spin–orbit coupling, in PySCF, 3 runs (1 to 5 atoms): 17 to 321 s each on 4 vCPUs (AMD EPYC, Intel Xeon).", "ωB97X-D3(BJ) relaxations of an anion, with its vibrations, and its single points in four functionals and with spin–orbit coupling, in PySCF, 3 runs (1 to 5 atoms): 29 to 392 s each on 4 vCPUs (AMD EPYC).", "CCSD(T) in a quadruple-zeta basis, in PySCF, 6 runs (1 to 4 atoms): 9 to 64 s each on 4 vCPUs (AMD EPYC)."]}